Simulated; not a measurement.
{"material": "amorphous SiO₂/largely crystalline HfO₂ with an oxide layer of 50% Ac and 50% Ce, at 3.6×10¹⁴ cations/cm²", "family": "thinner and thicker dipole layers between amorphous silica and largely crystalline hafnia", "design": {"dopant": "Ce", "codopant": "Ac", "share": 50, "cations": 4}, "added_cations_1e14_per_cm2": {"Ac": 1.81, "Ce": 1.81}, "method": "Learned potentials made this structure. NEP89 quenched the two films, and PET-MAD relaxed them, and then, with every mass set to 25 u, melted the middle of the stack at 5000 K, held it at 3200 K for 4.5 ps, cooled it to 1400 K in 9 ps and then to 100 K, and relaxed it. r²SCAN at 500 eV (PAW, Γ point, dipole correction) then relaxed it for up to 12 steps, towards 0.12 eV/Å. Atoms tagged 0 stayed where the potentials put them, and those tagged 2 moved as one body. The undoped stacks' and crystalline oxides' values were calculated beforehand in the DFT code, with the same PAW files. A threshold shift is the vacuum step of a blank, which is the same stack with a layer of HfO₂, less this stack's. The blank's layer has as many cations as this one. What HSE06 adds to the blank is taken from a blank with eight. No cell was tested for whether bonds still join the silica to the hafnia.", "check_against_measurements": "At this dose the method failed its check. With La, Al and Y, mean shifts from the blank were 0.165 V off, where predicting no shift gives 0.166, though the three came out in the measured order. From the stack with no layer, which wasn't the check's zero, they were 0.05 V off. The measured values were interpolated or scaled from other doses, and the other elements and quantities are unchecked at this one. No measured shift was compared for Ac. No measured shift was compared for Ce.", "limits": "There is no silicon channel, gate metal or fixed charge, and the layer was put at the interface by hand. The potentials have no explicit long-range electrostatics. PET-MAD's energies favour large dipoles more than r²SCAN's do, so it probably exaggerates differences between layers. The slab's free faces can set its gap. The melt's height is fixed by an assumed volume for each oxide, which the added thickness mostly repeats.", "note": "This is one small glass. Its step scatters from glass to glass by 0.6 to 1.2 V, depending on the layer, so only the mean of many is a prediction. A state's shares are as the DFT code divides it among the atoms, and another division would give other shares.", "zero_of_the_shifts": "The blank only adds HfO₂ to HfO₂, which should shift nothing, yet its vacuum step lies 0.21 ± 0.05 V from that of the stack with no layer, for an unknown cause. So the zero of these shifts is unsure by about that much, and those from the blank were mostly more negative than the measured ones.", "threshold_shift_of_all_cells_V": {"mean": -0.385, "standard_error": 0.079, "cells": 124, "mean_from_the_stack_with_no_layer": -0.179}, "r2SCAN": {"vacuum_step_hafnia_less_silica_eV": -1.494, "slab_gap_eV": 1.34, "highest_filled_state_shares": {"O": 0.94, "Si": 0.04, "Hf": 0.01, "Ce": 0.0, "Ac": 0.01}, "lowest_empty_state_shares": {"O": 0.04, "Si": 0.0, "Hf": 0.0, "Ce": 0.96, "Ac": 0.0}, "threshold_shift_V": 0.733, "largest_force_left_eV_per_angstrom": 0.091, "dopants": {"Ac": {"effective_coordination_number": 4.68, "oxygen_bond_angstrom": 2.493, "share_of_its_oxygens_on_Si": 0.3, "share_of_its_oxygens_on_Hf": 0.8}, "Ce": {"effective_coordination_number": 5.02, "oxygen_bond_angstrom": 2.227, "share_of_its_oxygens_on_Si": 0.08, "share_of_its_oxygens_on_Hf": 0.92}}, "Si_O_Si_bridges": 45, "oxygens_on_one_Si": 6, "O_O_bonds": 0}, "structure_from_the_learned_potentials": {"cell_angstrom": [10.5, 10.5, 28.0], "elements": "O Si O O O Si Si Si Si O O Si O O Si O O Si O O O Si O O O O O Si Si Si O O O O O Si O Si O Si O O O Si Si O O O Si Si O O Si O Si O O O O O O Si O O Si O O O O O O Si Hf O O Hf O Hf O Hf O O Hf O Hf O O O O O Hf Hf Hf O O Hf O O O Hf O Hf O Hf O O O O Hf Hf Hf Hf O Hf O O O Hf O O O O O Hf O Hf O O O O Hf O O O O Hf O O O O O Hf O O O Ce Ac O O O Ce O Ac O O", "tags": "00010110100001111010110111100011010001011100000110011110100001100101011122221121112222111111222122112222111122111222211221212211111221112122221111111111111", "positions_angstrom": [[9.705, 2.914, 5.202], [5.353, 4.503, 6.613], [2.316, 9.972, 5.727], [3.583, 3.545, 11.326], [0.91, 6.389, 7.543], [9.56, 5.181, 13.222], [5.8, 8.88, 10.917], [0.956, 6.766, 5.944], [3.759, 7.204, 12.198], [6.154, 0.969, 7.809], [7.594, 1.298, 5.64], [10.492, 2.656, 8.353], [0.578, 3.699, 7.257], [7.24, 8.465, 10.243], [4.835, 2.601, 10.999], [1.255, 6.997, 9.994], [2.092, 9.916, 10.162], [9.18, 1.547, 5.979], [6.116, 3.5, 10.508], [6.654, 5.392, 6.234], [7.19, 8.683, 16.794], [1.71, 9.424, 11.682], [1.204, 1.643, 8.731], [1.135, 0.214, 12.494], [10.42, 6.409, 12.528], [2.516, 5.962, 15.695], [5.986, 9.374, 12.402], [7.882, 5.614, 7.239], [3.874, 9.891, 6.264], [2.011, 6.292, 8.729], [10.01, 2.067, 12.083], [6.592, 6.046, 10.024], [5.508, 2.968, 6.096], [2.824, 5.959, 11.746], [10.183, 0.298, 5.629], [0.75, 9.684, 6.192], [4.953, 0.424, 5.561], [7.74, 7.116, 9.558], [9.308, 1.839, 7.577], [2.468, 4.606, 10.963], [10.148, 0.229, 10.217], [5.125, 1.858, 12.407], [0.666, 5.363, 5.12], [6.073, 1.426, 6.243], [3.725, 6.947, 6.426], [9.153, 5.271, 6.395], [5.13, 4.514, 8.234], [2.368, 4.837, 9.357], [10.088, 3.416, 11.243], [10.303, 4.247, 5.936], [4.221, 5.457, 5.969], [9.855, 3.325, 9.666], [0.938, 0.09, 9.195], [0.285, 8.62, 11.599], [6.33, 4.597, 9.353], [3.804, 10.355, 7.828], [1.046, 4.068, 11.504], [2.442, 7.147, 5.49], [4.506, 8.368, 6.189], [0.769, 9.697, 7.826], [0.193, 8.203, 5.727], [0.02, 7.142, 11.048], [8.437, 5.902, 14.177], [7.91, 7.113, 7.89], [4.909, 0.551, 8.778], [2.776, 8.51, 12.462], [7.689, 4.542, 8.46], [4.38, 1.778, 9.678], [3.37, 6.848, 8.022], [4.712, 7.652, 10.975], [9.192, 6.805, 10.217], [10.074, 0.456, 11.87], [0.948, 6.712, 22.441], [0.939, 2.71, 20.873], [0.947, 5.235, 21.057], [4.446, 1.458, 22.453], [9.674, 8.757, 18.748], [2.672, 0.083, 17.053], [2.697, 5.561, 22.873], [0.887, 2.579, 18.772], [5.304, 9.969, 9.866], [1.281, 9.012, 17.064], [6.195, 4.121, 21.347], [6.197, 0.31, 22.88], [0.944, 1.455, 22.453], [7.943, 10.488, 21.059], [8.454, 6.369, 17.022], [2.607, 3.958, 19.26], [2.72, 9.259, 19.243], [1.169, 3.578, 16.969], [4.292, 5.273, 14.964], [4.463, 2.987, 18.676], [7.946, 6.711, 22.444], [4.442, 7.958, 20.866], [0.946, 10.49, 21.052], [7.372, 5.163, 15.805], [2.694, 2.752, 22.827], [7.941, 2.711, 20.867], [3.275, 3.476, 14.291], [9.857, 10.201, 17.111], [6.198, 8.001, 22.821], [7.945, 1.459, 22.451], [4.446, 10.486, 21.064], [2.696, 4.119, 21.351], [7.924, 3.546, 16.768], [3.347, 1.169, 15.48], [6.174, 3.847, 19.254], [6.003, 6.731, 18.711], [6.195, 9.373, 21.349], [9.695, 9.376, 21.337], [4.92, 2.072, 14.372], [2.373, 5.176, 17.557], [5.862, 3.807, 14.755], [4.446, 6.706, 22.448], [2.689, 8.004, 22.818], [9.688, 2.755, 22.829], [7.941, 7.961, 20.858], [1.18, 7.93, 18.78], [2.975, 6.77, 18.652], [9.697, 5.566, 22.871], [4.445, 5.235, 21.058], [5.743, 6.201, 15.911], [9.696, 8.006, 22.808], [4.549, 8.056, 18.768], [4.442, 2.707, 20.868], [2.694, 9.372, 21.343], [4.341, 9.375, 17.13], [9.771, 3.761, 19.228], [10.11, 1.116, 18.67], [6.225, 9.313, 19.151], [7.687, 7.659, 18.405], [9.697, 0.311, 22.869], [6.196, 5.559, 22.872], [0.633, 6.31, 17.771], [9.569, 9.058, 15.489], [6.186, 10.391, 17.098], [2.691, 0.309, 22.872], [6.045, 0.533, 15.159], [7.945, 5.238, 21.056], [0.948, 7.96, 20.855], [6.192, 2.752, 22.822], [9.694, 4.123, 21.352], [5.68, 1.546, 18.084], [8.895, 10.314, 12.688], [8.973, 4.353, 11.968], [7.973, 2.551, 18.527], [0.138, 6.954, 15.548], [4.091, 4.161, 17.059], [0.816, 0.925, 16.253], [4.476, 6.677, 13.531], [1.426, 2.64, 14.962], [0.022, 4.415, 14.275], [7.482, 9.188, 14.089], [8.091, 0.652, 17.138], [2.752, 1.523, 18.393]]}, "structure_after_r2SCAN": {"cell_angstrom": [10.5, 10.5, 28.0], "elements": "O Si O O O Si Si Si Si O O Si O O Si O O Si O O O Si O O O O O Si Si Si O O O O O Si O Si O Si O O O Si Si O O O Si Si O O Si O Si O O O O O O Si O O Si O O O O O O Si Hf O O Hf O Hf O Hf O O Hf O Hf O O O O O Hf Hf Hf O O Hf O O O Hf O Hf O Hf O O O O Hf Hf Hf Hf O Hf O O O Hf O O O O O Hf O Hf O O O O Hf O O O O Hf O O O O O Hf O O O Ce Ac O O O Ce O Ac O O", "tags": "00010110100001111010110111100011010001011100000110011110100001100101011122221121112222111111222122112222111122111222211221212211111221112122221111111111111", "positions_angstrom": [[9.705, 2.914, 5.202], [5.353, 4.503, 6.613], [2.316, 9.972, 5.727], [3.724, 3.664, 11.256], [0.91, 6.389, 7.543], [9.746, 5.339, 13.15], [5.78, 8.884, 10.877], [0.956, 6.766, 5.944], [3.765, 7.268, 12.04], [6.154, 0.969, 7.809], [7.594, 1.298, 5.64], [10.492, 2.656, 8.353], [0.578, 3.699, 7.257], [7.219, 8.473, 10.209], [4.894, 2.622, 10.931], [1.318, 7.142, 9.915], [2.124, 9.972, 10.132], [9.18, 1.547, 5.979], [6.212, 3.454, 10.449], [6.654, 5.392, 6.234], [7.455, 9.162, 16.674], [1.724, 9.489, 11.637], [1.204, 1.643, 8.731], [1.108, 0.259, 12.445], [10.674, 6.415, 12.355], [2.819, 6.398, 15.461], [5.883, 9.288, 12.393], [7.882, 5.614, 7.239], [3.874, 9.891, 6.264], [2.011, 6.292, 8.729], [9.866, 2.038, 12.042], [6.607, 6.042, 10.037], [5.508, 2.968, 6.096], [2.793, 6.005, 11.711], [10.183, 0.298, 5.629], [0.75, 9.684, 6.192], [4.953, 0.424, 5.561], [7.74, 7.127, 9.551], [9.308, 1.839, 7.577], [2.487, 4.605, 10.984], [10.136, 0.228, 10.164], [5.21, 1.925, 12.351], [0.666, 5.363, 5.12], [6.073, 1.426, 6.243], [3.725, 6.947, 6.426], [9.153, 5.271, 6.395], [5.13, 4.514, 8.234], [2.258, 4.839, 9.391], [10.131, 3.395, 11.267], [10.303, 4.247, 5.936], [4.221, 5.457, 5.969], [9.925, 3.375, 9.678], [0.939, 0.099, 9.176], [0.298, 8.685, 11.545], [6.341, 4.603, 9.344], [3.804, 10.355, 7.828], [1.162, 3.88, 11.601], [2.442, 7.147, 5.49], [4.506, 8.368, 6.189], [0.769, 9.697, 7.826], [0.193, 8.203, 5.727], [0.076, 7.226, 10.938], [8.693, 6.252, 14.012], [7.91, 7.113, 7.89], [4.909, 0.551, 8.778], [2.771, 8.551, 12.43], [7.689, 4.542, 8.46], [4.357, 1.806, 9.639], [3.37, 6.848, 8.022], [4.616, 7.723, 10.749], [9.212, 6.851, 10.195], [10.027, 0.436, 11.817], [1.277, 7.327, 22.225], [1.268, 3.325, 20.657], [1.277, 5.85, 20.841], [4.775, 2.073, 22.237], [9.987, 9.293, 18.56], [2.984, 0.543, 16.98], [3.026, 6.177, 22.657], [1.219, 3.114, 18.591], [5.362, 10.064, 9.905], [1.582, 9.511, 16.839], [6.524, 4.736, 21.131], [6.527, 0.925, 22.663], [1.273, 2.07, 22.236], [8.273, 11.104, 20.842], [8.73, 6.829, 16.857], [2.926, 4.545, 19.054], [3.009, 9.844, 18.999], [1.518, 4.064, 16.78], [4.624, 5.597, 14.842], [4.781, 3.545, 18.481], [8.275, 7.326, 22.227], [4.771, 8.574, 20.649], [1.275, 11.105, 20.835], [7.699, 5.59, 15.676], [3.024, 3.367, 22.611], [8.27, 3.326, 20.651], [3.579, 3.852, 14.142], [10.136, 10.684, 16.897], [6.527, 8.616, 22.605], [8.274, 2.075, 22.235], [4.776, 11.101, 20.848], [3.025, 4.735, 21.135], [8.303, 3.95, 16.564], [3.659, 1.609, 15.379], [6.506, 4.402, 19.033], [6.327, 7.264, 18.551], [6.524, 9.988, 21.133], [10.024, 9.991, 21.121], [5.226, 2.392, 14.267], [2.649, 5.726, 17.347], [6.172, 4.139, 14.666], [4.775, 7.321, 22.232], [3.018, 8.619, 22.602], [10.017, 3.371, 22.613], [8.27, 8.576, 20.642], [1.48, 8.456, 18.553], [3.275, 7.325, 18.437], [10.026, 6.181, 22.655], [4.774, 5.85, 20.842], [6.11, 6.71, 15.579], [10.025, 8.622, 22.592], [4.878, 8.574, 18.575], [4.771, 3.322, 20.652], [3.023, 9.987, 21.127], [4.657, 9.879, 16.95], [10.104, 4.323, 19.015], [10.469, 1.642, 18.457], [6.51, 9.885, 18.977], [8.035, 8.139, 18.224], [10.026, 0.927, 22.653], [6.525, 6.175, 22.655], [0.942, 6.874, 17.476], [9.786, 9.49, 15.356], [6.511, 10.916, 16.973], [3.02, 0.924, 22.656], [6.346, 0.883, 15.013], [8.274, 5.854, 20.84], [1.277, 8.576, 20.638], [6.522, 3.367, 22.606], [10.023, 4.738, 21.136], [5.962, 2.107, 17.858], [8.863, 10.212, 12.576], [9.097, 4.424, 11.995], [8.312, 3.066, 18.37], [0.532, 7.519, 15.183], [4.418, 4.735, 16.878], [1.117, 1.394, 16.048], [4.655, 6.785, 13.262], [1.742, 3.062, 14.826], [0.178, 4.62, 14.247], [7.444, 9.155, 14.071], [8.396, 1.145, 17.054], [3.073, 2.079, 18.23]]}, "run_times": ["melt and quench of 2 cells with the learned potential PET-MAD, 64 runs (155 atoms): 1,849 to 4,348 s each on 4 vCPUs (AMD EPYC, Intel Xeon).", "r²SCAN relaxation, 128 runs (155 atoms): 403 to 8,822 s each on 16 vCPUs (AMD EPYC, Intel Xeon).", "HSE06 single point, 4 runs (155 atoms): 722 to 1,228 s each on 16 vCPUs (AMD EPYC, Intel Xeon)."]}